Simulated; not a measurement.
{"formula": "La2B4O9", "space_group": "P-1", "property": "Seebeck coefficient against doping and temperature", "of": {"carriers": "holes"}, "method": {"name": "Boltzmann equation at a constant relaxation time, on r²SCAN's bands with spin–orbit coupling", "program": "The DFT code and BoltzTraP2 26.3.1", "known_error": "In our only tests with gaps over 1 eV in r²SCAN, on three oxides and TiCoSb, whose gaps reach 2.2 eV, it fell short of all 14 measured coefficients, typically by a third."}, "notes": ["BoltzTraP2 interpolated the bands from 76 k-points that symmetry leaves distinct, and misses further points near the edges by about 2 meV.", "Each mass is that of one parabolic band with as many holes and the same conductivity or Seebeck coefficient.", "The values without an axis are for grains of all orientations side by side. In so low a symmetry the axes are the conductivity's principal ones, which are found anew at each doping and temperature.", "While one sign of carrier conducts, the coefficient depends on how the relaxation time changes with energy, and not on its length. The second set of values has scattering in proportion to the density of states, which in doped crystals missed measurements by more, nearly always falling short, and sometimes had the wrong sign.", "Doping only moves the Fermi level in the static crystal's bands, which is crude at 10²¹ per cm³. Phonon drag and polarons are left out, and whether the crystal can be so doped or so heated isn't calculated.", "The remaining notes are on the crystal's structure and ground state.", "The gap in r²SCAN is typically 20 to 30% too narrow, by our tests."], "caution": "Some of these results are doubtful; see the notes after them.", "structure": {"cell": {"a": 6.348, "b": 6.722, "c": 7.707, "alpha": 101.7, "beta": 96.57, "gamma": 102.61}, "sites": [["La", "2i", 0.0414, 0.0936, 0.2811], ["La", "2i", 0.3853, 0.679, 0.3565], ["B", "2i", 0.1291, 0.3574, 0.6579], ["B", "2i", 0.1632, 0.6689, 0.9239], ["B", "2i", 0.2233, 0.3352, 0.9804], ["B", "2i", 0.4928, 0.1568, 0.1824], ["O", "2i", 0.008, 0.7734, 0.0132], ["O", "2i", 0.0485, 0.5327, 0.7508], ["O", "2i", 0.0676, 0.8102, 0.4337], ["O", "2i", 0.257, 0.2675, 0.7957], ["O", "2i", 0.2688, 0.5605, 0.0341], ["O", "2i", 0.2764, 0.4061, 0.5319], ["O", "2i", 0.3181, 0.8494, 0.8849], ["O", "2i", 0.353, 0.2763, 0.1308], ["O", "2i", 0.4389, 0.0586, 0.3161]], "relaxed_in": "r²SCAN", "starting_structure": "a calculated one from the Materials Project"}, "values": {"net_doping_per_cm3": [1e+18, 1e+19, 1e+20, 1e+21], "seebeck_coefficient_microvolt_per_K": {"300 K": [738, 540, 341, 136], "600 K": [781, 583, 384, 184], "900 K": [822, 624, 426, 229]}, "seebeck_coefficient_with_scattering_by_density_of_states_microvolt_per_K": {"300 K": [712, 514, 316, 123], "600 K": [773, 574, 376, 178], "900 K": [816, 618, 419, 223]}, "seebeck_coefficient_by_axis_microvolt_per_K": {"best conducting": {"300 K": [730, 532, 333, 127], "600 K": [768, 570, 371, 169], "900 K": [806, 608, 409, 211]}, "second": {"300 K": [754, 555, 356, 152], "600 K": [795, 597, 398, 198], "900 K": [834, 636, 437, 240]}, "third": {"300 K": [742, 544, 345, 144], "600 K": [800, 602, 404, 207], "900 K": [849, 651, 453, 258]}}, "conductivity_over_relaxation_time_1e18_per_ohm_m_s": {"300 K": [0.0034, 0.034, 0.33, 2.8], "600 K": [0.002, 0.02, 0.2, 1.7], "900 K": [0.0015, 0.015, 0.14, 1.3]}, "conductivity_over_relaxation_time_by_axis_1e18_per_ohm_m_s": {"best conducting": {"300 K": [0.006, 0.06, 0.59, 4.9], "600 K": [0.0033, 0.033, 0.32, 2.8], "900 K": [0.0022, 0.022, 0.22, 2.0]}, "second": {"300 K": [0.0027, 0.027, 0.26, 2.4], "600 K": [0.0018, 0.018, 0.18, 1.6], "900 K": [0.0014, 0.014, 0.14, 1.3]}, "third": {"300 K": [0.0014, 0.014, 0.14, 1.2], "600 K": [0.00092, 0.0092, 0.091, 0.83], "900 K": [0.00075, 0.0075, 0.075, 0.71]}}, "fermi_level_below_the_valence_band_top_eV": {"300 K": [-0.18, -0.12, -0.06, 0.01], "600 K": [-0.4, -0.28, -0.16, -0.03], "900 K": [-0.63, -0.45, -0.27, -0.09]}, "conductivity_mass_in_electron_masses": {"300 K": [8.4, 8.4, 8.5, 9.9], "600 K": [14, 14, 14, 16], "900 K": [19, 19, 19, 21]}, "seebeck_mass_in_electron_masses": {"300 K": [6.6, 6.6, 6.5, 5.3], "600 K": [4.6, 4.6, 4.6, 4.2], "900 K": [4.2, 4.3, 4.2, 4.1]}, "highest_power_factor_over_relaxation_time_1e10_W_per_m_K2_s": {"300 K": 6.2, "600 K": 5.9, "900 K": 7.0}, "doping_at_that_power_factor_per_cm3": {"300 K": 5e+20, "600 K": 9e+20, "900 K": 1e+21}, "seebeck_coefficient_at_that_power_factor_microvolt_per_K": {"300 K": 199, "600 K": 197, "900 K": 229}, "gap_of_these_bands_eV": 5.28}, "ground_state": {"method": "r²SCAN", "program": "dft", "energy_above_hull_meV_per_atom": 5, "magnetic_order": "none"}, "notes_on_the_results": {"notes": ["The holes are so heavy that they may hop rather than move in bands, which the calculation assumes.", "The bands have a gap of 5.28 eV, against a gap of 5.29 eV without spin–orbit coupling. r²SCAN puts empty f bands too low and filled ones too high, so these results would be unreliable if the narrow f bands of La lay near a band edge, which this calculation doesn't tell.", "Within 0.3 eV of their top, the valence bands have maxima at a point near k = (0.37, 0.32, −0.15) (2 valleys), at Γ (one valley, 0.14 eV lower), at the zone-boundary point k = (0.5, −0.5, 0.5) (one valley, 0.14 eV lower) and at Γ (one valley, 0.20 eV lower). Here k is in the reciprocal axes of the conventional cell. Valleys with a barrier of under 15 meV between them count as one.", "The highest power factor is sought among the dopings of 10¹⁷ to 10²¹ per cm³ that give the coefficient the carriers' own sign, and leave the Fermi level within 0.5 eV of the gap. At 900 K it is still rising at one of those limits."]}, "run_times": {"this_property": ["r²SCAN+SOC single point with band energies, 2 runs (30 atoms, 36 k-points): 32 s (bands at 54 k-points) and 39 s (bands at 62 k-points) on 16 vCPUs (AMD EPYC).", "BoltzTraP2, band interpolation and Boltzmann transport (30 atoms, 42 bands, 76 irreducible k-points): 7 s on 4 vCPUs (Intel Xeon).", "BoltzTraP2, band interpolation and search for valleys (30 atoms, 42 bands, 76 irreducible k-points): 2 s on 4 vCPUs (Intel Xeon).", "Together these used 20 vCPU-minutes."]}}